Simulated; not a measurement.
{"formula": "C12H16Br2N2Na2O7S2", "space_group": "C2", "property": "effective masses", "method": {"name": "r²SCAN+rVV10 without spin–orbit coupling or phonons, as the bare bands' conductivity masses, averaged over each edge's carriers at 300 K", "program": "The DFT code and BoltzTraP2 26.3.1"}, "notes": ["The layers lie in the ab plane.", "A carrier's mass is the harmonic mean over directions.", "The distance to the next band is the least at one k-point, among the states within 0.1 eV of the edge.", "A density-of-states mass gives the effective density of states at 300 K, and can lie under the conductivity mass where a band isn't parabolic.", "Values are capped at 50 mₑ. A heavier mass is only rough, and the interpolation's noise can make it far too light.", "Coordinates of k are in the reciprocal axes of the conventional cell.", "The remaining notes are on the crystal's structure and ground state.", "The gap in r²SCAN+rVV10 is typically 20 to 30% too narrow, by our tests."], "caution": "Some of these results are doubtful; see the notes after them.", "structure": {"cell": {"a": 10.14, "b": 6.647, "c": 14.573, "beta": 106.31}, "sites": [["Na", "4c", 0.1326, 0.0007, 0.9574], ["C", "4c", 0.0638, 0.1669, 0.3117], ["C", "4c", 0.0651, 0.073, 0.3969], ["C", "4c", 0.1849, 0.1796, 0.2848], ["C", "4c", 0.1932, 0.5042, 0.5734], ["C", "4c", 0.1926, 0.6, 0.6583], ["C", "4c", 0.1867, -0.0088, 0.4545], ["O", "2a", 0, 0.7383, 0], ["O", "4c", 0.0951, 0.1418, 0.1002], ["O", "4c", 0.1907, 0.334, 0.9203], ["O", "4c", 0.1851, 0.8179, 0.8322], ["N", "4c", 0.0789, 0.4768, 0.1583], ["H", "4c", 0.0337, 0.6457, 0.054], ["H", "4c", 0.0311, 0.227, 0.7344], ["H", "4c", -0.0299, 0.0618, 0.4167], ["H", "4c", 0.0998, 0.4382, 0.5284], ["H", "4c", 0.0994, 0.6127, 0.6806], ["H", "4c", 0.103, 0.4017, 0.8897], ["H", "4c", 0.1889, 0.9157, 0.5208], ["H", "4c", 0.2431, 0.3435, 0.8743], ["S", "4c", 0.1746, 0.2839, 0.1709], ["Br", "4c", 0.1598, 0.6704, 0.2537]], "relaxed_in": "r²SCAN+rVV10", "starting_structure": "a measured one from the Crystallography Open Database"}, "values": {"electron_mass_mₑ": 7.9, "electron_masses_by_direction_mₑ": {"at 6° from the normal to the ab plane": 5.4, "along b": 6.2, "at 6° from a": 30}, "electron_mass_within_layers_mₑ": 10, "electron_density_of_states_mass_mₑ": 12, "effective_density_of_conduction_states_at_300_K_per_cm3": 1e+21, "conduction_bottom_at": "zone-boundary point k = (1, 0, −0.5)", "distance_to_the_next_conduction_band_eV": 0.0, "hole_mass_mₑ": 39, "hole_masses_by_direction_mₑ": {"along b": 15, "at 15° from the normal to the bc plane": "over 50", "at 15° from c": "over 50"}, "hole_mass_within_layers_mₑ": 28, "hole_density_of_states_mass_mₑ": 23, "effective_density_of_valence_states_at_300_K_per_cm3": 2.8e+21, "valence_top_at": "near k = (0, 0.6, 0)", "distance_to_the_next_valence_band_eV": 0.0}, "ground_state": {"method": "r²SCAN+rVV10", "program": "dft", "energy_above_hull_meV_per_atom": 292, "magnetic_order": "none"}, "notes_on_the_results": {"notes": ["Holes, whose edge lies at a point near k = (0, 0.6, 0): 15.3 mₑ along b, 130 at 15° from the normal to the bc plane and 220 at 15° from c, with a harmonic mean of 38.7. Within the layers the mass runs from 15.3 mₑ along b to 150 along a, with a harmonic mean of 27.7, or 23.4 with the heavier counted as 50. Their density-of-states mass, with all bands and valleys, is 23.5 mₑ. At the edge's own wavevector, the next band lies 0.01 eV lower. Among the states within 0.1 eV of the edge, that vertical distance falls to zero.", "HSE06 puts the conduction bottom at zone-boundary point k = (1, 0, 0), so the electrons' masses may differ from these.", "The remaining notes are on the crystal's structure and ground state.", "Its volume ends 8% smaller than in the measured structure from which it began. The calculation leaves out thermal and zero-point expansion."], "on_the_method": {"known_error": "We have no test on bands as narrow as its electrons' and holes', whose masses depend strongly on the functional, and whose real carriers often hop as small polarons."}}, "run_times": {"this_property": ["r²SCAN+rVV10 single point with band energies, 6 runs (43 atoms, 24 k-points): from 8 s (bands at 2 k-points) to 1.7 min (bands at 320 k-points) on 16 vCPUs (AMD EPYC), summing to 6.0 min.", "BoltzTraP2, band interpolation and Boltzmann transport (43 atoms, 6 bands, 349 irreducible k-points): 5 s on 4 vCPUs (AMD EPYC).", "Together these used 97 vCPU-minutes."]}}